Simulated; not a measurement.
{"formula": "CoCrRuO6", "space_group": "P4_2nm", "property": "relaxed structure and formation energy", "method": {"name": "r²SCAN+U (U = 2.3 eV on Co and 1 eV on Cr)", "program": "dft", "known_error": "On oxides and halides with a U in our tests, it missed measured formation enthalpies by 0.03 eV per atom and volumes by 1% on average. Its competing phases and elements may have used any of our builds. Put on one zero, their energies agreed within 0.13 meV per atom in nine of ten, but about one magnetic run in fifty ended in another state."}, "notes": ["A learned potential took the relaxation's first steps, and DFT finished it. No distortion of lower symmetry was looked for, except any that an order of spins or orbitals brings, so the crystal may be unstable against one.", "The hull is built from a list of measured and predicted phases of these elements, in the same method. Most of those were relaxed by a learned potential and then loosely by DFT, which in a few left the potential's cell as it was.", "The energies of the metals with a U, and of O₂, F₂ and Cl₂, each have a shift that is fitted to measured formation enthalpies.", "A label such as O1 counts that element's sites, in the structure's order.", "Our list of phases has no other structure of this formula, so none was compared.", "The calculation leaves out spin–orbit coupling, which is strong on Ru, and can change or remove the moments, and with them the order and any gap.", "r²SCAN+U can choose the wrong magnetic order, or give one to a crystal that really has none."], "caution": "Some of these results are doubtful; see the notes after them.", "values": {"formation_energy_eV_per_atom": -1.445, "energy_above_hull_meV_per_atom": 53, "band_gap_eV": 0.0, "states_at_fermi_level_per_eV_per_atom": 0.16, "unenhanced_sommerfeld_coefficient_mJ_per_K2_per_mol_of_atoms": 0.37, "density_g_per_cm3": 5.96, "volume_Å3_per_atom": 9.54, "magnetic_order": "ferromagnetic", "kind_of_order_is_decided_in_this_method": false, "net_moment_μB_per_formula_unit": 3.01, "dimensions_of_bonding": 3, "is_polar": true, "nearest_neighbours_Å": {"Co–O": 1.87, "Cr–O": 1.89, "Ru–O": 1.89}, "neighbours": {"Co": "6 O (2 at 1.87, 2 at 1.89 and 2 at 1.90 Å) [CoO₆ octahedron, angles 80 to 100°]", "Cr": "6 O (2 at 1.89, 2 at 1.91 and 2 at 1.94 Å) [CrO₆ octahedron, angles 79 to 100°]", "Ru": "6 O (2 at 1.89 and 4 at 1.94 Å) [RuO₆ octahedron, angles 78 to 101°]", "O1": "1 Cr at 1.89 Å, 1 Co at 1.89 Å and 1 Ru at 1.94 Å", "O2": "1 Ru at 1.89 Å, 1 Co at 1.90 Å and 1 Cr at 1.94 Å", "O3": "1 Co at 1.87 Å, 1 Cr at 1.91 Å and 1 Ru at 1.94 Å"}, "shortest_distances_of_other_pairs_Å": {"Cr–Ru": 2.94, "Co–Cr": 2.95, "Co–Ru": 2.96}, "lowest_mixture_of_other_formulas": [{"formula": "CoCrO4", "space_group": "Cmcm", "share_of_atoms": 0.4, "formation_energy_eV_per_atom": -1.587, "structure_is_from": "the Materials Project"}, {"formula": "CoRu2O6", "space_group": "P4_2/mnm", "share_of_atoms": 0.4, "formation_energy_eV_per_atom": -1.24, "structure_is_by_analogy": true}, {"formula": "Cr2RuO6", "space_group": "P4_2/mnm", "share_of_atoms": 0.2, "formation_energy_eV_per_atom": -1.835, "structure_is_from": "our own calculations"}], "energy_above_that_mixture_meV_per_atom": 53}, "structure": {"cell": {"a": 4.403, "c": 8.853}, "sites": [["Co", "2a", 0, 0, 0], ["Cr", "2a", 0, 0, 0.3336], ["Ru", "2a", 0, 0, 0.6655], ["O", "4c", 0.1961, 0.1961, 0.8365], ["O", "4c", 0.1969, 0.1969, 0.1645], ["O", "4c", 0.199, 0.199, 0.4972]], "relaxed_in": "r²SCAN+U (U = 2.3 eV on Co and 1 eV on Cr)", "before_relaxation": {"source": "a calculated one from the Alexandria database", "space_group": "P4_2nm", "cell": {"a": 4.485, "c": 8.966}, "sites": [["Co", "2a", 0, 0, 0], ["Cr", "2a", 0, 0, 0.3324], ["Ru", "2a", 0, 0, 0.665], ["O", "4c", 0.1908, 0.1908, 0.8349], ["O", "4c", 0.1977, 0.1977, 0.162], ["O", "4c", 0.2007, 0.2007, 0.4998]]}}, "notes_on_the_results": {"notes": ["The states at the Fermi level are averaged over about 0.1 eV. Its bands overlap so little that this average may be what gives it most of them, so they and the Sommerfeld coefficient are only rough.", "Another state ties with parallel spins, which are shown by convention.", "Through its 6 O, Co shares edges with 1 Cr and 1 Ru, and corners with 4 Cr and 4 Ru. Through its 6 O, Cr shares edges with 1 Co and 1 Ru, and corners with 4 Co and 4 Ru. Through its 6 O, Ru shares edges with 1 Co and 1 Cr, and corners with 4 Co and 4 Cr.", "The formation energy is relative to Co's fitted energy, Cr's fitted energy, hcp Ru and O₂'s fitted energy.", "The magnetic order is undecided, since the lowest states are too close to rank with confidence.", "Occupations of the d shells' natural orbitals, out of 1 for each spin, with U = 2.3 eV on Co and 1 eV on Cr: Co, majority 0.99, 0.96, 0.95, 0.38, 0.34 and minority 0.99, 0.98, 0.96, 0.36, 0.31; Cr, majority 0.97, 0.90, 0.66, 0.39, 0.35 and minority 0.30, 0.29, 0.15, 0.13, 0.09.", "The electrons with a U may settle in several states, and this is the lowest that a search found in this cell.", "Any gap is under 0.05 eV, as the valence and conduction bands touch or nearly do.", "The crystal comes out as a metal with its U, which suits insulators: a U favours moments, and an order of charges or orbitals that would open a gap can be missed."]}, "run_times": {"relaxation_and_ground_state": ["The learned potential PET-OMat, first guess at the structure, which DFT may not use (18 atoms): 9 s on 4 vCPUs (AMD EPYC).", "r²SCAN+U single point, 6 runs (18 atoms, spin-polarised): from 47 s to 4.5 min (both of those: 75 k-points) on 4 vCPUs (AMD EPYC), summing to 12 min.", "r²SCAN+U single point, 2 runs (spin-polarised, light settings): 52 s (36 atoms, 100 k-points) and 2.0 min (18 atoms, 192 k-points) on 16 vCPUs (AMD EPYC).", "r²SCAN+U search for the lowest filling of the orbitals, 4 runs (18 atoms, spin-polarised, light settings): from 16 s (16 k-points) to 7.3 min (18 k-points) on 4 vCPUs (AMD EPYC), summing to 13 min.", "r²SCAN+U single point, 29 runs (18 atoms): from 8 s (36 k-points, spin-polarised, light settings) to 55 s (75 k-points, spin-polarised) on 4 vCPUs (AMD EPYC), summing to 15 min.", "r²SCAN+U single point, 23 runs (spin-polarised): from 12 s (18 atoms, 192 k-points, light settings) to 90 s (72 atoms, 64 k-points, light settings) on 16 vCPUs, summing to 11 min.", "r²SCAN+U relaxation, 10 runs (spin-polarised): from 23 s (18 atoms, 216 k-points, 6 steps) to 2.3 min (36 atoms, 108 k-points, 10 steps) on 16 vCPUs (AMD EPYC), summing to 9.5 min.", "r²SCAN+U relaxation, with its SCF unconverged (36 atoms, 60 k-points, spin-polarised): 3.5 min on 16 vCPUs (AMD EPYC).", "r²SCAN+U relaxation (36 atoms, 60 k-points, spin-polarised, 10 steps): 14 min on 32 vCPUs (AMD EPYC).", "r²SCAN+U relaxation (18 atoms, 192 k-points, spin-polarised, 11 steps): 5.6 min on 16 vCPUs (AMD EPYC).", "r²SCAN+U single point with band energies, 4 runs (18 atoms, 512 k-points, spin-polarised): from 31 s (bands at 30 k-points) to 71 s (bands at 413 k-points) on 16 vCPUs (AMD EPYC), summing to 2.9 min.", "Together these used 19 vCPU-hours."]}}